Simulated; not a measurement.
{"formula": "Al2O3", "space_group": "Pbca", "property": "electric field gradients and quadrupole couplings", "method": {"name": "r²SCAN", "program": "dft", "known_error": "In our tests on 74 crystals, 83 quadrupole couplings of various elements lay typically 10% from the measured ones, and within 25% four times in five, though small ones can be far off."}, "notes": ["The gradients are for atoms at rest. Vzz is the tensor's principal value of largest size. A coupling is the size of eQVzz/h, for the isotope's tabulated quadrupole moment Q (Stone, IAEA, INDC(NDS)-0833, 2021). A site's number counts its element's sites in the structure's order.", "The remaining notes are on the crystal's structure and ground state.", "The gap in r²SCAN is typically 20 to 30% too narrow, by our tests."], "caution": "Some of these results are doubtful; see the notes after them.", "structure": {"cell": {"a": 4.782, "b": 5.042, "c": 13.955}, "sites": [["Al", "8c", 0.0003, 0.1834, 0.0731], ["Al", "8c", 0.0024, 0.2455, 0.3216], ["O", "8c", 0.1433, 0.1165, 0.2033], ["O", "8c", 0.1532, 0.6649, 0.5498], ["O", "8c", 0.1976, 0.5385, 0.8766]], "relaxed_in": "r²SCAN", "starting_structure": "a calculated one from the Materials Project"}, "values": {"sites": {"Al1": {"Vzz_1e21_V_per_m2": 0.81, "asymmetry": 0.88, "Vzz_axis": "at 80° to its shortest bond (to O)", "isotope": "27Al", "quadrupole_coupling_size_MHz": 2.85, "highest_NQR_line_MHz": 0.77}, "Al2": {"Vzz_1e21_V_per_m2": 1.23, "asymmetry": 0.49, "Vzz_axis": "at 69° to its shortest bond (to O)", "isotope": "27Al", "quadrupole_coupling_size_MHz": 4.37, "highest_NQR_line_MHz": 1.26}, "O1": {"Vzz_1e21_V_per_m2": -3.94, "asymmetry": 0.25, "isotope": "17O", "quadrupole_coupling_size_MHz": 2.44, "highest_NQR_line_MHz": 0.724}, "O2": {"Vzz_1e21_V_per_m2": -3.82, "asymmetry": 0.41, "isotope": "17O", "quadrupole_coupling_size_MHz": 2.36, "highest_NQR_line_MHz": 0.687}, "O3": {"Vzz_1e21_V_per_m2": -3.46, "asymmetry": 0.2, "isotope": "17O", "quadrupole_coupling_size_MHz": 2.14, "highest_NQR_line_MHz": 0.638}}}, "ground_state": {"method": "r²SCAN", "program": "dft", "energy_above_hull_meV_per_atom": 52, "magnetic_order": "none"}, "notes_on_the_results": {"notes": ["By Löwdin's projections, Al1's p orbital along the axis of Vzz holds 0.41 electrons, and the two across it 0.41 each on average; Al2's p orbital along the axis of Vzz holds 0.39 electrons, and the two across it 0.42 each on average. These counts move charge from anions to cations, so they compare only between sites with like neighbours, and to about 0.03 electron. In our tests an imbalance of under 0.2 electron followed the gradient poorly.", "Where the asymmetry is near 1, Vzz's sign and axis say little.", "The remaining notes are on the crystal's structure and ground state.", "The crystal lies 52 meV per atom above another structure of this formula, a measured one (COD 2300448) in space group R-3c."]}, "run_times": {"this_property": ["r²SCAN single point with electric field gradients (40 atoms, 120 k-points): 13 s on 16 vCPUs (Intel Xeon).", "r²SCAN single point (40 atoms, 120 k-points): 10 s on 16 vCPUs (AMD EPYC).", "Together these used 6.1 vCPU-minutes."]}}